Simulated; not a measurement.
{"formula": "YGa2Bi", "space_group": "P4/mmm", "property": "plasma frequency and Fermi velocity", "method": {"name": "r²SCAN", "program": "The DFT code and BoltzTraP2 26.3.1", "known_error": "In our tests on 28 metals, its plasma frequencies missed the measured ones by 13% in the median and were mostly too high, most of all in the magnets Fe and FeSn, at 1.7 and 2.6 times the measured."}, "notes": ["BoltzTraP2 interpolated the bands from 1320 irreducible k-points. The sums over the Fermi surface are at 300 K, without spin–orbit coupling. The plasma frequency is Drude's, unscreened. All electrons are taken to have one mean free path λ, which isn't calculated. Correlations that make electrons heavier are left out."], "values": {"plasma_frequency_eV": 5.53, "rms_fermi_velocity_1e5_m_per_s": 9.47, "resistivity_times_mean_free_path_1e-16_ohm_m2": 15.9, "lowest_plasma_frequency_eV": 5.51, "highest_plasma_frequency_eV": 5.55, "resistivity_times_mean_free_path_along_best_axis_1e-16_ohm_m2": 15.6, "resistivity_times_mean_free_path_along_worst_axis_1e-16_ohm_m2": 16.1}, "structure": {"cell": {"a": 4.598, "c": 4.37}, "sites": [["Y", "1a", 0, 0, 0], ["Ga", "2e", 0, 0.5, 0.5], ["Bi", "1c", 0.5, 0.5, 0]], "relaxed_in": "r²SCAN", "starting_structure": "a calculated one from the Alexandria database"}, "ground_state": {"method": "r²SCAN", "program": "dft", "energy_above_hull_meV_per_atom": 166, "magnetic_order": "none"}, "notes_on_the_results": {"notes": ["The plasma frequency is 5.55 eV in the ab plane and 5.51 along c, with a root mean square of 5.53. On their own k-mesh, these sums have 0.30 states per eV and atom at the Fermi level.", "The resistivity times λ is 16.1 × 10⁻¹⁶ Ω m² in the ab plane and 15.6 along c, with a harmonic mean of 15.9."]}, "run_times": {"this_property": ["r²SCAN single point with band energies, 6 runs (4 atoms, 432 k-points): from 8 s to 18 s (both of those: bands at 320 k-points) on 4 vCPUs, summing to 76 s.", "r²SCAN single point with band energies (4 atoms, 432 k-points, bands at 1,320 k-points): 8 s on 16 vCPUs (AMD EPYC).", "BoltzTraP2, band interpolation and Boltzmann transport, 4 runs (4 atoms): from 7 s (4 bands, 90 irreducible k-points) to 17 s (4 bands, 1,320 irreducible k-points) on 4 vCPUs (AMD EPYC), summing to 40 s.", "Together these used 9.9 vCPU-minutes."]}}